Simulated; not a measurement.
{"formula": "BaCaZn2", "space_group": "Amm2", "property": "magnetic ground state among collinear orders", "method": {"name": "r²SCAN", "program": "dft", "known_error": "On metals with no moment on V to Ni or in an f shell in our tests, it told rightly whether a magnet has a net moment or is an antiferromagnet in 4 of 7, gave moments to 7 of 18 that have no magnetic order, and made weak magnets' moments several times too large. Its competing phases and elements may have used any of our builds. Put on one zero, their energies agreed within 0.13 meV per atom in nine of ten, but about one magnetic run in fifty ended in another state."}, "notes": ["The moments are spins alone, and a site's is that within a sphere whose radius is about 0.4 of its atom's shortest bond.", "The polarisation is averaged over about 0.1 eV."], "caution": "Some of these results are doubtful; see the notes after them.", "values": {"magnetic_order": "ferromagnetic", "kind_of_order_is_decided_in_this_method": false, "net_moment_μB_per_formula_unit": 0.38, "magnetisation_T": 0.035, "site_moments_μB": {"Ba": 0.05, "Ca": 0.03}, "spin_polarisation_at_fermi_level_percent": 13, "list_of_orders": [{"order": "parallel spins", "energy_meV_per_magnetic_atom": 0}, {"order": "no moments", "energy_meV_per_magnetic_atom": 9.9}]}, "structure": {"cell": {"a": 4.599, "b": 4.642, "c": 11.74}, "sites": [["Ba", "2a", 0, 0, 0], ["Ca", "2b", 0.5, 0, 0.2837], ["Zn", "2a", 0, 0, 0.7098], ["Zn", "2b", 0.5, 0, 0.6116]], "relaxed_in": "r²SCAN", "starting_structure": "a calculated one from the Alexandria database"}, "ground_state": {"method": "r²SCAN", "program": "dft", "energy_above_hull_meV_per_atom": 54}, "notes_on_the_results": {"notes": ["By their coarse meshes of k-points, the list's energies can be several meV off.", "The magnetic order is undecided, since no order with opposed spins was tried. The values are for parallel spins. DFT often gives a metal weak moments that the real one lacks, so this one's may not be real.", "This is the lowest state found from two collinear starts. The list's distances and energies, per magnetic atom, are from rougher runs with fewer k-points, on the structure relaxed from parallel spins. With the two compared states relaxed and with the full k-points, the best other state lies 8.4 meV per magnetic atom higher. Most of the moment lies outside the spheres of the atoms that count as magnetic, so these energies aren't couplings between those atoms' spins. The atoms that count as magnetic here are half of the Zn."]}}